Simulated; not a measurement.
{"formula": "MnRuIrAl", "space_group": "F-43m", "property": "Mössbauer parameters", "of": {"nucleus": "193Ir"}, "method": {"name": "r²SCAN", "program": "dft", "known_error": "These runs use the DFT code's usual PAW data, as the ground state did."}, "notes": ["The hyperfine field rests on the calculated magnetic order, leaves out its orbital and dipolar parts, which can be as large, and isn't given as a value. It has hardly been tested at this nucleus, and may be several times off.", "Spin–orbit coupling is left out, which can move the gradients at and beside Ir. In our tests it moved some heavy elements' by next to nothing, and Bi's in Bi₂Se₃ by over half.", "The gradients are those of the magnetic state, whose order, uneven filling of the orbitals or slight distortion can give a site a gradient or an asymmetry that the structure's symmetry forbids.", "The remaining notes are on the crystal's structure and ground state.", "r²SCAN can give a metal moments that are too large, or that the real one lacks, and can choose the wrong order."], "structure": {"cell": {"a": 5.988}, "sites": [["Mn", "4a", 0, 0, 0], ["Ru", "4c", 0.25, 0.25, 0.25], ["Ir", "4d", 0.75, 0.75, 0.75], ["Al", "4b", 0.5, 0.5, 0.5]], "relaxed_in": "r²SCAN", "starting_structure": "a calculated one from the Alexandria database"}, "values": {"sites": {"Ir": {"isomer_shift_mm_per_s": 0.13, "quadrupole_splitting_mm_per_s": 0.26, "Vzz_1e21_V_per_m2": 1.72, "asymmetry": 0, "Vzz_axis": "along ⟨111⟩ (along its bonds to Al and Mn)", "contact_hyperfine_field_T": null}}}, "ground_state": {"method": "r²SCAN", "program": "dft", "energy_above_hull_meV_per_atom": 0, "magnetic_order": "antiferromagnetic"}, "notes_on_the_results": {"notes": ["The parameters are for atoms at rest. Velocities are for the γ ray of 73 keV. The splitting has the sign of eQVzz, for the ground level's tabulated quadrupole moment Q of +751 mb (Stone, IAEA, INDC(NDS)-0833, 2021).", "At Ir the calculation gives a contact hyperfine field of size 11.0 T.", "By Löwdin's projections in the DFT code, Ir's d orbitals hold 8.12 electrons, and dxy + dx²−y² − (dxz + dyz)/2 − dz² is +0.02, with z along the axis of Vzz. These counts move charge from anions to cations, so they compare only between sites with like neighbours, and to about 0.03 electron. A positive imbalance makes Vzz more positive, but uneven p orbitals, which aren't counted, often outweigh it.", "The isomer shift is against Ir metal, from the density at the nucleus by a straight line that is fitted to the measured shifts of 7 sites. So few sites make the known error itself unsure, and five of them are complex ions, which we calculated in salts of our own choice.", "The structure's symmetry would allow no gradient at Ir, but the magnetic order, or a distortion too slight to be shown, breaks that symmetry."]}, "run_times": {"this_property": ["r²SCAN single point with electric field gradients (8 atoms, 4,000 k-points, spin-polarised): 45 s on 16 vCPUs (Intel Xeon).", "r²SCAN single point with electric field gradients on a coarser k-mesh as a check (8 atoms, 1,728 k-points, spin-polarised): 3.0 min on 4 vCPUs (Intel Xeon).", "r²SCAN single point (8 atoms, 864 k-points, spin-polarised): 60 s on 4 vCPUs (AMD EPYC).", "Together these used 28 vCPU-minutes."]}}